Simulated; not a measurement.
{"formula": "Ca3In4Sn", "space_group": "Cmcm", "property": "orbital make-up of the electronic states", "method": {"name": "r²SCAN, with Löwdin's projections of the states", "program": "our DFT code", "known_error": "In our tests on 61 crystals, our DFT code and VASP agreed within 0.05 eV on a centre and 1 point on a share nine times in ten, but another choice of orbitals often changes a share by 10 to 60% of itself, and typically moves a centre by 0.1 eV, or by 0.3 for an early metal's d and 0.7 for a metal's p."}, "notes": ["Our DFT code projects the states on free atoms' orbitals, made orthogonal by Löwdin's method, and our own script averages over energy, so counts and shares are approximate.", "A shell's centre is the mean energy of the middle 80% of its filled states, over all its element's atoms, and its marks are the means around their 10% and 90% points. Its count includes its share of the bonds, so a formally empty shell has one too.", "Energies are from the Fermi level, and states are counted down to −17 eV. A shell may have gaps between its marks, so its centre is a mean and needn't be a level. Weight in a distant band can pull a mark far out, and the centre too.", "Densities of states are of both spins, and are converged to about 5%, except beside narrow peaks and in dips. Those at the Fermi level are averaged over about 0.1 eV, so beside a steep edge they take in its tail.", "The rest of the states lies in shells that aren't named, such as most elements' outer s, or in no orbital, as between the atoms. Most metals' empty p shells aren't projected on, so their neighbours' counts and shares take in part of that weight.", "The empty d shell of Ca is projected on for the shares, and not for the counts.", "The d shell of Ca is wide enough to take in part of the neighbours' states, so its weight at the Fermi level can be too high.", "These states are calculated without spin–orbit coupling, which would split In 5p and Sn 5p."], "structure": {"cell": {"a": 4.961, "b": 11.413, "c": 15.96}, "sites": [["Ca", "4c", 0, 0.1435, 0.25], ["Ca", "8f", 0, 0.4103, 0.1107], ["In", "8f", 0, 0.1155, 0.0366], ["In", "8f", 0, 0.2931, 0.6028], ["Sn", "4c", 0, 0.8558, 0.25]], "relaxed_in": "r²SCAN", "starting_structure": "a calculated one, made by putting other elements into a structure from the Materials Project or the Crystallography Open Database and relaxing it with the learned potential PET-OMat"}, "values": {"filled_shells": {"In 5s": {"electrons_per_atom": 1.2, "centre_eV": -6.21, "lower_mark_eV": -8.8, "upper_mark_eV": -2.5}, "In 5p": {"electrons_per_atom": 2.5, "centre_eV": -2.95, "lower_mark_eV": -7.1, "upper_mark_eV": -0.8}, "Sn 5s": {"electrons_per_atom": 1.5, "centre_eV": -7.5, "lower_mark_eV": -8.8, "upper_mark_eV": -3.7}, "Sn 5p": {"electrons_per_atom": 3.6, "centre_eV": -2.27, "lower_mark_eV": -4.6, "upper_mark_eV": -1.0}}, "states_at_the_fermi_level_per_eV_per_atom": 0.36, "mean_states_per_eV_per_atom_in_ranges_from_the_fermi_level": {"−1.5 to 0 eV": 0.37, "−0.3 to 0 eV": 0.22, "0 to 0.3 eV": 0.56, "0 to 1.5 eV": 0.56}, "shares_at_the_fermi_level_percent": {"Ca 3d": 37, "In 5p": 33, "In 5s": 10, "Sn 5p": 9, "Sn 5s": 1, "the rest": 10}, "states_at_the_fermi_level_per_eV_per_atom_of_its_element": {"Ca 3d": 0.36, "In 5s": 0.075, "In 5p": 0.24, "Sn 5s": 0.024, "Sn 5p": 0.25}}, "ground_state": {"method": "r²SCAN", "program": "our DFT code", "energy_above_hull_meV_per_atom": 48, "magnetic_order": "none"}, "notes_on_the_results": {"notes": ["Within 1.5 eV of the Fermi level the density of states, per eV and atom and averaged over about 0.1 eV, is highest (0.77) at +1.25 eV. Within 1.5 eV of the Fermi level it is lowest (0.19) at −0.20 eV."]}, "run_times": {"this_property": ["Our DFT code, r²SCAN single point with density of states, 2 runs (16 atoms, 192 k-points, 1,125-point k-mesh for the density of states): 65 to 69 s each on 16 vCPUs (AMD EPYC).", "Of these, the runs added for the analysis of the shells (methods run: r²SCAN) used 17 vCPU-minutes.", "Of these, the runs added for the analysis of the Fermi level (methods run: r²SCAN) used 18 vCPU-minutes.", "A calculation may also rest on runs that weren't added for it."]}}